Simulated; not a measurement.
{"formula": "MnGeO2", "space_group": "P2_1", "property": "effective masses", "method": {"name": "r²SCAN+U+rVV10 without spin–orbit coupling or phonons, as the bare bands' conductivity masses, averaged over each edge's carriers at 300 K", "program": "The DFT code and BoltzTraP2 26.3.1", "known_error": "We have no test on magnets, whose masses depend strongly on the functional and the U."}, "notes": ["The layers lie in the ab plane.", "A carrier's mass is the harmonic mean over directions.", "The distance to the next band is the least at one k-point, among the states within 0.1 eV of the edge.", "The moments are held in their order, which a real crystal may have lost at 300 K. Another order, even of nearly the same energy, can halve or double a heavy mass.", "These masses can depend strongly on the U, and with the same U two codes differed by a quarter in one of our tests. Real carriers in such a crystal may hop as small polarons, which are left out.", "The remaining notes are on the crystal's structure and ground state.", "In our tests on oxides, the gap in r²SCAN with a U missed measured ones by 0.5 eV on average, and was about as often too wide as too narrow.", "r²SCAN+U+rVV10 can choose the wrong magnetic order, or give one to a crystal that really has none."], "values": {"electron_mass_mₑ": 0.76, "electron_masses_by_direction_mₑ": {"at 2° from a": 0.32, "at 2° from the normal to the ab plane": 2.3, "along b": 2.5}, "electron_mass_within_layers_mₑ": 0.57, "electron_density_of_states_mass_mₑ": 1.6, "effective_density_of_conduction_states_at_300_K_per_cm3": 5e+19, "distance_to_the_next_conduction_band_of_its_spin_eV": 0.01, "hole_mass_mₑ": 1.6, "hole_masses_by_direction_mₑ": {"at 4° from a": 1.2, "along b": 1.3, "at 4° from the normal to the ab plane": 3.6}, "hole_mass_within_layers_mₑ": 1.2, "hole_density_of_states_mass_mₑ": 2.8, "effective_density_of_valence_states_at_300_K_per_cm3": 1.2e+20, "distance_to_the_next_valence_band_of_its_spin_eV": 0.0}, "structure": {"cell": {"a": 3, "b": 4.663, "c": 7.418, "beta": 90.07}, "sites": [["Mn", "2a", 0.2473, 0, 0.3457], ["Ge", "2a", 0.2493, 0.0314, 0.7955], ["O", "2a", 0.2495, 0.787, 0.5918], ["O", "2a", 0.2506, 0.3343, 0.1129]], "relaxed_in": "r²SCAN+U+rVV10 (U = 1.7 eV on Mn)", "starting_structure": "a calculated one from the Alexandria database"}, "ground_state": {"method": "r²SCAN+U+rVV10", "program": "dft", "energy_above_hull_meV_per_atom": 197, "magnetic_order": "antiferromagnetic"}, "notes_on_the_results": {"notes": ["Two bands of one spin meet at the valence top, to within 5 meV.", "The magnetic cell is twice as large as the crystal's primitive cell. That folds the bands, so the next band can be the same one, brought from another wavevector.", "The remaining notes are on the crystal's structure and ground state.", "The crystal's structure is within 0.1 Å of space group Pmn2_1.", "The crystal's relaxation began in space group Cmc2_1 with 8 atoms in the primitive cell, and didn't keep that symmetry."]}, "run_times": {"this_property": ["r²SCAN+U+rVV10 single point with band energies, 5 runs (16 atoms, 200 k-points, spin-polarised): from 24 s (bands at 84 k-points) to 98 s (bands at 320 k-points) on 16 vCPUs (AMD EPYC), summing to 5.3 min.", "BoltzTraP2, band interpolation and Boltzmann transport (16 atoms, 8 bands, 593 irreducible k-points): 9 s on 4 vCPUs (AMD EPYC).", "Together these used 86 vCPU-minutes."]}}